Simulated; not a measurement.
{"formula": "Ta2V3Si4", "space_group": "P2_1/c", "property": "magnetic ground state among collinear orders", "method": {"name": "r²SCAN", "program": "dft", "known_error": "On metals of V to Ni other than oxides and halides in our tests, it told rightly whether a magnet has a net moment or is an antiferromagnet in 82 of 96, made strong magnets' net moments 14% too large on average, and gave moments to 13 of 22 that have no magnetic order. Its competing phases and elements may have used any of our builds. Put on one zero, their energies agreed within 0.13 meV per atom in nine of ten, but about one magnetic run in fifty ended in another state."}, "notes": ["The moments are spins alone, and a site's is that within a sphere whose radius is about 0.4 of its atom's shortest bond.", "A label such as V1 counts that element's sites, in the structure's order.", "The values with spin–orbit coupling rest on a further run, with no atom moved and the spins started along c. All the others leave it out.", "Plain r²SCAN's moments in the antiferromagnetic metals that we tested were about right where the measured ones are large, but 1 to 2 μB too high where those are about 2 μB or less. Plain r²SCAN also gives moments, small or large, to many metals that have no magnetic order."], "caution": "Some of these results are doubtful; see the notes after them.", "structure": {"cell": {"a": 6.436, "b": 6.458, "c": 6.35, "beta": 109.55}, "sites": [["Ta", "4e", 0.3119, 0.1692, 0.4418], ["V", "2a", 0, 0, 0], ["V", "4e", 0.2499, 0.6711, 0.2535], ["Si", "4e", 0.0045, 0.1301, 0.6324], ["Si", "4e", 0.422, 0.5409, 0.6449]], "relaxed_in": "r²SCAN", "starting_structure": "a calculated one from the Alexandria database"}, "values": {"magnetic_order": "antiferromagnetic", "kind_of_order_is_decided_in_this_method": false, "net_moment_μB_per_formula_unit": 0.0, "site_moments_μB": {"V1": [0.36, -0.36], "V2": [0.05, -0.05]}, "with_spin_orbit": {"sizes_of_spin_moments_μB": {"V": {"from": 0.03, "to": 0.21}}}, "without_it_on_the_same_k_points": {"sizes_of_spin_moments_μB": {"V": {"from": 0.03, "to": 0.2}}}, "list_of_orders": [{"order": "the ground state's order (spins opposed in all of the V1–V1 pairs at 4.53 Å)", "energy_meV_per_magnetic_atom": -2.5}, {"order": "no moments", "energy_meV_per_magnetic_atom": 0}]}, "ground_state": {"method": "r²SCAN", "program": "dft", "energy_above_hull_meV_per_atom": 12}, "notes_on_the_results": {"notes": ["By their coarse meshes of k-points, the list's energies can be several meV off.", "The magnetic order is undecided, since the lowest states are too close to rank with confidence. The values are for one of them. Spins are opposed in all of the V1–V1 pairs at 4.53 Å and in none at 6.35 Å. The spins form alternating (1 0 −2) layers, 3.1 Å apart. Only some starts reach its moments, and DFT often gives such a metal moments that the real one lacks, so this one's may not be real.", "This is the lowest state found from 13 collinear starts. The list's distances and energies, per magnetic atom, are from rougher runs with fewer k-points, on the structure relaxed from parallel spins. With the two compared states relaxed and with the full k-points, this state lies 1.9 meV per magnetic atom below the state without moments. The atoms that count as magnetic here are 1/3 of the V."]}}